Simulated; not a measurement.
{"formula": "TlAgVI6", "space_group": "C2", "property": "magnetic ground state among collinear orders", "method": {"name": "r²SCAN+U+rVV10 (U = 1 eV on V)", "program": "dft", "known_error": "On oxides and halides with a U in our tests, it told rightly whether a magnet has a net moment or is an antiferromagnet in 158 of 184, missed measured ordered moments by 0.3 μB on average, and gave an order to 10 of 11 that really have none. Its competing phases and elements may have used any of our builds. Put on one zero, their energies agreed within 0.13 meV per atom in nine of ten, but about one magnetic run in fifty ended in another state."}, "notes": ["The moments are spins alone, and a site's is that within a sphere whose radius is about 0.4 of its atom's shortest bond.", "A label such as I2 counts that element's sites, in the structure's order.", "The values with spin–orbit coupling rest on a further run, with no atom moved and the spins started along c. All the others leave it out.", "In our tests on five chlorides and bromides, the gap in r²SCAN with a U was up to 1.5 eV too narrow.", "With spin–orbit coupling a gap in r²SCAN+U+rVV10 is usually too narrow, so it needn't be nearer the real one than the gap without.", "With a U, an order of the d orbitals can distort a crystal far more than it really does."], "caution": "Some of these results are doubtful; see the notes after them.", "values": {"magnetic_order": "antiferromagnetic", "kind_of_order_is_decided_in_this_method": true, "net_moment_μB_per_formula_unit": 0.0, "site_moments_μB": {"Ag": [0.15, -0.15], "V": [2.03, -2.03], "I2": [0.06, -0.06], "I1": [0.12, -0.12], "I3": [0.09, -0.09]}, "with_spin_orbit": {"sizes_of_spin_moments_μB": {"V": 2.05}}, "without_it_on_the_same_k_points": {"sizes_of_spin_moments_μB": {"V": 2.03}}, "list_of_orders": [{"order": "the ground state's order (spins opposed in all of the V–V pairs at 7.12 Å and none at 7.30 Å)", "energy_meV_per_magnetic_atom": -14.9}, {"order": "spins opposed in none of the V–V pairs at 7.12 Å and half at 7.30 Å", "energy_meV_per_magnetic_atom": -2.5}, {"order": "parallel spins", "energy_meV_per_magnetic_atom": 0}, {"order": "spins opposed in none of the V–V pairs at 7.12 Å and all at 7.30 Å", "energy_meV_per_magnetic_atom": 0.7}]}, "structure": {"cell": {"a": 7.672, "b": 12.382, "c": 7.171, "beta": 94.65}, "sites": [["Tl", "2a", 0, 0, 0], ["Ag", "2b", 0, 0.679, 0.5], ["V", "2b", 0, 0.331, 0.5], ["I", "4c", 0.1315, 0.5053, 0.7257], ["I", "4c", 0.1715, 0.1954, 0.7446], ["I", "4c", 0.2051, 0.8317, 0.7106]], "relaxed_in": "r²SCAN+U+rVV10 (U = 1 eV on V)", "starting_structure": "a calculated one from the Alexandria database"}, "ground_state": {"method": "r²SCAN+U+rVV10", "program": "dft", "energy_above_hull_meV_per_atom": 73}, "notes_on_the_results": {"notes": ["By their coarse meshes of k-points, the list's energies can be several meV off.", "The crystal's relaxation began in space group P312 with 9 atoms in the primitive cell, and didn't keep that symmetry.", "Spins are opposed in all of the V–V pairs at 7.17 Å and in none at 7.28 Å. The spins form alternating (001) layers, 7.1 Å apart. With its spins parallel, the net moment is 1.70 μB per formula unit, which counts the spin outside the spheres too.", "This is the lowest state found from ten collinear starts. The list's distances and energies, per V, are from rougher runs with fewer k-points, on the structure relaxed from parallel spins. With the two compared states relaxed and with the full k-points, this state lies 18.8 meV per V below parallel spins. The list leaves out further states, from +1.8 up.", "The electrons with a U may settle in several states, and this is the lowest that a search found in this cell. The orbitals with a U have less symmetry than the starting structure, and the atoms were free to follow. A run that starts from free atoms' orbitals, with high parallel spins, ends instead in a metal. That lies 22 meV per atom above the lowest state that a search of the orbitals finds, with both on a starting guess that a learned potential had relaxed and DFT hadn't."]}}